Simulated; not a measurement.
{"step": "Ta(NH3)Br* → Ta(NH3)* + Br*", "face": "ε-TaN(10-11)", "about": "Part of a network of reactions for the thermal atomic layer deposition of TaN on itself. The slab was cut from the crystal at rev-vdW-DF2's lattice (a = 5.210, c = 2.913 Å), and is 9.2 Å thick, with its lowest 58% of atoms held and N outermost. In rev-vdW-DF2 it had the lowest surface energy of 12 endings with the film's own formula, of 4 low-index faces that aren't polar, each in its smallest cell. In rev-vdW-DF2's tests of this slab with Cl, CO and an adatom, a finer k-mesh than the energies' moved an energy of adsorption by up to 0.02 eV (0.7%), a wider cell (where the site was the same) by 0.006 eV (0.3%), and more held layers by 0.03 eV (1.1%), where the percentages are of those energies' mean size. Vibrations are taken on a rigid slab, so by the reduced mass the stretch of a bond to one of its N, other than H's, can be a quarter or more too low. The film is taken to be this form of the crystal, though it may grow in another, or be amorphous.", "method": "Plane-wave PAW DFT in our DFT code. rev-vdW-DF2 made the structures and vibrations, from starts that learned potentials proposed, and r²SCAN+rVV10, optB88-vdW and RPBE are single points on those structures. optB88-vdW is close kin to rev-vdW-DF2, so their agreement shows little, and RPBE has no dispersion, so it binds large fragments too weakly. A star marks what is adsorbed. Each fragment is alone in its cell on a clean face, where a film that grows is crowded and rough. Energies are electronic, with no zero-point energy unless they say so. The slab is Ta48N48, with its lowest 56 atoms held, in a cell of 1.12 nm² by 25 Å, with a dipole correction. Its k-mesh is 2×2 shifted for structures and 3×3 shifted for energies, which are extrapolated from a Gaussian smearing of 0.2 eV. Each energy had a search for lower electronic states. rev-vdW-DF2's also tested for a magnet, and the other methods have spin only where it found one. Wavenumbers are with the slab held still, so by the reduced mass the stretch of a bond to one of its atoms is too low, by up to about half where that atom is much the lighter. Reactants and products are each at their lowest found, and apart, from runs that aren't among those timed here. Atoms count as bonded within 1.22 times the sum of their covalent radii plus 0.1 Å, and hollows of different stacking aren't told apart.", "search": "The learned potential PET-MAD began 18 scans and 40 guesses with the bonds half made, and refined the lowest, which it also tried at 24 other places. Another learned potential climbed from 32 copies of the lowest tops. DFT tried 2 of the lowest paths, and a lower one may exist. Moves between sites and conformers are taken to be faster than the step. One calculator jumped between all these structures, which is the likely cause of any warning on its trajectory's energy.", "known_errors": ["Against 15 barriers of small molecules on Ru, Rh, Ir and NiAl, derived from measurements (three are those of functionals that match molecular beams, one of them RPBE), the mean absolute error was 0.41 eV (46% of the mean size) in rev-vdW-DF2, 0.50 (55%) in r²SCAN+rVV10, 0.35 (39%) in optB88-vdW and 0.16 (18%) in RPBE. On average rev-vdW-DF2 put the 7 from the gas 0.56 eV (77%) too low, the 5 splittings on the surface 0.29 eV (31%) too low and the 3 recombinations 0.28 eV (22%) too high. In rev-vdW-DF2, 29 differences between them of over 0.2 eV (0.87 on average) were 58% off, and 86% had the right sign. So rev-vdW-DF2 missed our pass mark (0.2 eV and 25%, with differences under 50% off and 85% right in sign). RPBE met it. Trends between faces are barely tested. No measured case had a halogen, a precursor or a large ligand, or was on Mo or a silicide.", "In all 26 whole reactions that were checked against tabulated enthalpies (of metal halides, carbonyls and RuO₄), all four methods put the way from the gaseous precursor to the film too far uphill, by a mean 1.6 to 1.9 eV a molecule (47% to 57% of the mean size). Their spread doesn't show this error, and how it's shared among the steps is unknown.", "A random 162 steps were searched again on PET-MAD alone, about three times as hard and from another seed. In rev-vdW-DF2 its top was over 0.1 eV lower (about 14% of a typical barrier) in 24, and that much higher in 11. Only 10 of the lower ones were converged saddles that lead to the products, and those were at most 0.5 eV lower.", "As a test of the program alone, VASP made r²SCAN+rVV10 single points on the same structures for 1099 steps of smaller fragments without spin. Its barriers differed from our DFT code's by a mean 0.004 eV (0.6% of their mean size), and by at most 0.03."], "outcome": "The top is a saddle that was converged on DFT's forces, with a negative curvature along its mode. DFT relaxations from its two sides gave the structures before and after it. Those could stop at 0.05 eV/Å, so either may be a shelf and no true minimum.", "top_above_the_reactants_eV": {"rev-vdW-DF2": 0.28, "r²SCAN+rVV10": 0.32, "optB88-vdW": 0.28, "RPBE": 0.32, "range": "0.04 eV, 13% of their mean size (0.04 eV without RPBE)"}, "reaction_energy_eV": {"rev-vdW-DF2": 0.04, "r²SCAN+rVV10": 0.09, "optB88-vdW": 0.06, "RPBE": 0.19, "range": "0.15 eV, of values near zero (0.05 eV without RPBE)", "signs": "agree"}, "rates": {"about": "By transition-state theory, at kT/h over the highest in free energy of the top and the two sides, with no tunnelling, diffusion or count of equivalent paths. Where two fragments meet, a constant is per site, and is to be multiplied by both coverages. The adsorbate's atoms vibrate harmonically on a rigid slab, with imaginary modes and those under 50 cm⁻¹ raised to that, which understates the entropy of what is loosely bound.", "°C": [200, 300, 400], "forward": {"rev-vdW-DF2_zero_point_change_to_the_top_eV": -0.02, "rev-vdW-DF2_prefactor_over_the_top_at_300_°C_per_s": "8.5e+12", "log10_rate_constant_per_s": {"rev-vdW-DF2": [10.1, 10.7, 11.0], "r²SCAN+rVV10": [9.7, 10.3, 10.7], "optB88-vdW": [10.1, 10.6, 11.0], "RPBE": [9.7, 10.3, 10.7], "range": [0.4, 0.4, 0.3], "range_without_RPBE": [0.4, 0.4, 0.3]}}, "backward": {"rev-vdW-DF2_zero_point_change_to_the_top_eV": 0.0, "rev-vdW-DF2_prefactor_over_the_top_at_300_°C_per_s": "4.4e+12", "log10_rate_constant_per_s": {"rev-vdW-DF2": [10.0, 10.5, 10.8], "r²SCAN+rVV10": [10.1, 10.6, 10.9], "optB88-vdW": [10.2, 10.6, 10.9], "RPBE": [11.2, 11.5, 11.6], "range": [1.2, 1.0, 0.8], "range_without_RPBE": [0.2, 0.1, 0.1]}}}, "in_rev-vdW-DF2": {"apart": {"Ta(NH3)Br*": "Ta to 2 N and 4 Ta", "Ta(NH3)*": "Ta to 2 N and 4 Ta", "Br*": "Br to 2 Ta"}, "along_the_path": {"before": {"eV_against_the_top_on_the_structures_mesh": -0.04, "parting_Ta1–Br2_Å": 2.75, "bonded": "Ta to 2 N and 4 Ta; Br to 1 Ta"}, "top": {"eV_against_the_top_on_the_structures_mesh": 0.0, "parting_Ta1–Br2_Å": 3.08, "bonded": "Ta to 2 N and 4 Ta; Br to 1 Ta"}, "after": {"eV_against_the_top_on_the_structures_mesh": -0.34, "parting_Ta1–Br2_Å": 4.24, "bonded": "Ta to 2 N and 4 Ta; Br to 1 Ta"}}, "at_the_top": {"bonds_to_the_slab_Å": {"Ta1–N(s)": [2.02, 2.04], "Ta1–Ta(s)": [2.71, 3.01, 3.07, 3.31], "Br2–Ta(s)": [2.7]}, "own_bonds_Å": {"Ta1–Br2": 3.08, "Ta1–N3": 2.3, "N3–H4": 1.03, "N3–H5": 1.03, "N3–H6": 1.03}, "bader_charge_e": 0.57, "bader_charges_e": {"Ta1": 1.17, "Br2": -0.66, "N3": -1.1, "H4": 0.39, "H5": 0.4, "H6": 0.39}, "work_function_eV": {"clean": 4.28, "with_it": 3.17}, "d_band_centre_of_the_bonded_atoms_when_clean_eV": 0.92, "largest_move_of_a_slab_atom_Å": 0.27, "wavenumbers_cm-1": "44i 19 51 63 75 92 132 143 187 351 531 567 1185 1579 1592 3319 3423 3429", "structure_Å": "Ta1 0.00 0.00 0.93; Br2 -2.58 1.31 1.98; N3 0.26 -0.40 3.18; H4 0.76 0.37 3.64; H5 0.85 -1.24 3.27; H6 -0.61 -0.56 3.70; Ta(s) -1.45 -0.13 -1.36; Ta(s) 0.50 2.43 -0.87; Ta(s) 0.51 -2.74 -0.85; N(s) 0.58 0.39 -0.99; Ta(s) 2.66 -0.18 -0.47; N(s) -0.99 -1.60 0.20; Ta(s) -2.58 2.45 -0.47"}}, "run_times": ["a search for a fragment's poses with the learned potential PET-MAD (102 atoms): 448 s on 16 vCPUs (AMD EPYC).", "a search for a step's saddles with the learned potential PET-MAD (102 atoms): 961 s on 16 vCPUs (AMD EPYC).", "rev-vdW-DF2 search for a saddle and its ends in our DFT code, with the learned potential PET-MAD choosing the steps, 2 runs (102 atoms): 908 to 1,793 s each on 16 vCPUs (Intel Xeon).", "rev-vdW-DF2 relaxation of a slab in our DFT code (96 atoms): 72 s on 16 vCPUs (AMD EPYC).", "rev-vdW-DF2 single point on a slab in our DFT code, with a search for lower electronic states, 3 runs (96 to 102 atoms): 51 to 1,028 s each on 16 vCPUs (AMD EPYC, Intel Xeon).", "r²SCAN+rVV10 single point on a slab in our DFT code, with a search for lower electronic states, 2 runs (96 to 102 atoms): 514 to 987 s each on 16 vCPUs (Intel Xeon).", "optB88-vdW single point on a slab in our DFT code, with a search for lower electronic states, 2 runs (96 to 102 atoms): 78 to 264 s each on 16 vCPUs (AMD EPYC, Intel Xeon).", "RPBE single point on a slab in our DFT code, with a search for lower electronic states, 2 runs (96 to 102 atoms): 117 to 153 s each on 16 vCPUs (Intel Xeon).", "searches for saddles and their ends with a learned potential, and not DFT (102 atoms): 27 s on one shared H100.", "rev-vdW-DF2 force constants of an adsorbate by finite differences in our DFT code (102 atoms): 2,384 s on 16 vCPUs (Intel Xeon)."]}